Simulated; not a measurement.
{"material": "amorphous Al₆₁Mg₁₇B₁₄Si₈ oxide", "nominal_atomic_percent": {"Al": 24.85, "B": 5.7, "Mg": 6.92, "O": 59.27, "Si": 3.26}, "how_its_cells_were_made": "The learned potential PET-MAD-S 1.6 cooled 6 melts of about 98 atoms (starting temperature 3300 to 3700 K) at 92 to 100 K/ps, with its pressure corrected to DFT's, to 45% of their starting temperature, and then to 300 K in a few ps. VASP, in r²SCAN+rVV10 without spin, then relaxed each glass's atoms and volume at 0 K. Springs kept the hot anions from pairing. So fast a quench leaves more disorder than a real glass has, and the composition may really crystallise or unmix.", "cell": "Number 4 of 6. One cell's values scatter about the glass's.", "atoms_in_the_cell": {"Al": 25, "B": 5, "Mg": 7, "O": 60, "Si": 4}, "structure": {"method": "A learned potential's quench, last relaxed in r²SCAN+rVV10 by our DFT code.", "cubic_cell_side_angstrom": 10.428, "positions_angstrom": {"Al": [[1.36, 4.21, 7.17], [9.98, 5.92, 8.39], [3.78, 4.28, 4.9], [9.87, 10.23, 8.49], [4.61, 3.14, 2.27], [3.78, 8.02, 6.0], [9.62, 2.85, 7.83], [1.62, 9.0, 3.13], [5.05, 5.76, 0.37], [0.48, 3.0, 0.85], [2.02, 1.01, 7.37], [9.75, 5.4, 2.53], [3.74, 0.16, 1.6], [8.29, 7.75, 7.09], [5.06, 7.46, 8.21], [9.06, 5.14, 5.63], [10.33, 7.91, 0.47], [9.83, 2.29, 4.99], [5.7, 9.43, 3.73], [3.77, 9.69, 9.29], [10.13, 9.71, 5.86], [2.03, 0.85, 4.4], [4.53, 4.71, 7.75], [7.54, 7.22, 9.78], [8.42, 1.65, 10.42]], "B": [[0.98, 7.26, 6.45], [2.62, 7.01, 9.97], [2.54, 4.54, 9.75], [7.76, 8.37, 4.6], [0.42, 10.29, 0.82]], "Mg": [[5.97, 5.89, 5.46], [7.25, 4.0, 0.69], [3.9, 2.26, 9.83], [4.76, 0.51, 6.66], [7.41, 6.93, 2.0], [7.57, 0.32, 6.16], [1.39, 4.03, 3.83]], "O": [[8.72, 6.0, 7.15], [5.11, 4.15, 0.94], [9.28, 7.16, 9.45], [0.55, 9.24, 1.74], [6.08, 3.14, 3.22], [1.09, 2.45, 7.52], [2.41, 7.45, 2.9], [4.62, 6.64, 6.7], [9.14, 3.1, 0.61], [5.44, 9.97, 9.89], [3.36, 0.83, 8.5], [0.58, 4.28, 2.06], [4.98, 4.2, 6.13], [6.39, 1.18, 7.48], [0.57, 1.19, 0.96], [5.4, 9.89, 2.04], [7.05, 8.27, 3.41], [2.12, 7.7, 5.88], [10.22, 9.63, 10.13], [6.93, 5.9, 0.3], [6.89, 2.39, 9.93], [7.18, 8.37, 0.61], [8.66, 9.44, 7.5], [4.36, 9.04, 7.39], [9.48, 6.9, 1.68], [0.95, 6.14, 7.28], [5.09, 3.2, 8.49], [7.36, 7.49, 5.58], [0.83, 10.13, 7.42], [9.35, 1.41, 8.92], [2.79, 4.53, 8.37], [7.46, 4.76, 4.96], [9.94, 3.69, 6.15], [3.34, 3.39, 3.45], [3.6, 7.81, 9.39], [3.01, 5.7, 0.01], [10.08, 5.5, 4.25], [4.42, 8.26, 4.26], [2.85, 9.88, 0.34], [4.85, 6.91, 1.79], [0.92, 2.15, 4.18], [10.41, 4.29, 8.67], [7.7, 0.38, 0.92], [8.59, 2.66, 3.86], [2.08, 3.43, 10.37], [2.96, 0.92, 5.86], [8.63, 9.36, 4.82], [7.87, 3.33, 7.74], [0.92, 9.83, 4.54], [9.43, 1.01, 6.05], [10.22, 7.92, 6.3], [7.98, 4.86, 2.48], [4.36, 5.78, 4.09], [2.84, 10.37, 3.09], [5.12, 5.84, 9.0], [2.21, 4.39, 5.63], [5.92, 10.39, 5.11], [4.15, 1.78, 1.28], [6.84, 7.68, 8.26], [1.34, 7.3, 10.1]], "Si": [[6.46, 9.83, 0.69], [7.48, 3.77, 3.65], [3.95, 7.03, 3.14], [6.59, 2.53, 8.32]]}}, "density": {"method": "The volume that VASP's r²SCAN+rVV10 gave after the learned potential's quench.", "known_error": "It was 4% from the measured density (root mean square) in 45 oxide glasses and dense films.", "g_per_cm3": 2.89}, "thermal_conductivity": {"method": "Calculated by the harmonic theory of Allen and Feldman, in r²SCAN+rVV10 without spin, by our plane-wave PAW DFT code. That relaxed the cell's atoms again at its volume, to 0.003 eV/Å, and found its force constants by perturbation theory, at 500 eV and Γ. They were interpolated to 4×4×4 wavevectors, with the long-ranged forces of the Born charges. A mode's diffusivity sums its couplings to the others by the heat flux, and we gave that sum's delta function a Gaussian's standard deviation of 1.5 meV, which is four spacings of the lower half of the modes. The modes have Bose–Einstein statistics, and the structure is frozen at every temperature. Anharmonicity, the long free paths of sound waves, any electrons' heat and a film's interfaces are left out.", "known_error": "It usually reads low, and it failed its check on films. For about 55 bulk oxide glasses at room temperature, it gave a median 0.8 of the measured value, and 0.65 to 1.1 for eight in ten. About a quarter of those were measured as diffusivities, which we multiplied by our own heat capacities. For 19 oxide and nitride films the median was 0.8 too, but that range was 0.5 to 1.6, and it predicted the changes between one laboratory's films no better than assuming none. In–Zn and In–Ga–Zn oxides read 0.45 to 0.75, and no oxide of Hf or Zr could be checked. Other temperatures are nearly unchecked, and the cold values can be much lower still, as Si₃N₄'s was at 100 K.", "at_300_k_w_per_m_k": 1.27, "along_x_y_and_z_at_300_k_w_per_m_k": [1.24, 1.26, 1.31], "by_temperature_w_per_m_k": {"100 K": 0.54, "150 K": 0.818, "200 K": 1.02, "250 K": 1.16, "300 K": 1.27, "400 K": 1.4, "500 K": 1.48, "600 K": 1.52}}, "dielectric_response": {"method": "Perturbation theory in r²SCAN+rVV10 by our DFT code, on a shifted 2×2×2 mesh, with the ions' part from the harmonic modes at Γ. One soft mode can dominate that part in a cell.", "known_error": "These weren't themselves checked against measurements. In 356 oxide cells both constants were a median 2% above those of a method in VASP, whose static constant erred by about 25% against measured oxides. That one was 1.6 to 1.8 times too high for five of nine films with much La or Zr, and only 0.4 to 0.6 of the four highest measured constants, those of Nb₂O₅, SrTa₂O₆, LaLuO₃ and a bismuth borate.", "electronic_dielectric_constant": 2.66, "static_dielectric_constant": 7.28, "mean_born_charges_e": {"Al": 2.72, "B": 2.21, "Mg": 2.04, "O": -1.76, "Si": 3.08}}, "run_times": ["r²SCAN+rVV10 relaxation, perturbation theory with a field and Allen–Feldman sums in our DFT code (101 atoms): 356 s on 16 vCPUs (AMD EPYC)."]}